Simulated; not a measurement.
{"formula": "SrIn2Se4", "space_group": "Cccm", "property": "relaxed structure and formation energy", "method": {"name": "r²SCAN+rVV10", "program": "dft"}, "notes": ["A learned potential took the relaxation's first steps, and DFT finished it. No distortion of lower symmetry was looked for, except any that an order of spins or orbitals brings, so the crystal may be unstable against one.", "The hull is built from a list of measured and predicted phases of these elements, in the same method. Most of those were relaxed by a learned potential and then loosely by DFT, which in a few left the potential's cell as it was.", "A label such as Se1 counts that element's sites, in the structure's order.", "The formation energy is relative to fcc Sr (ferromagnetic in r²SCAN+rVV10, unlike the real metal; the moments lower that metal by about 8 meV per Sr atom), fcc In and trigonal Se.", "The gap in r²SCAN+rVV10 is typically 20 to 30% too narrow, by our tests."], "structure": {"cell": {"a": 6.765, "b": 10.898, "c": 11.023}, "sites": [["Sr", "4a", 0, 0, 0.25], ["In", "8l", 0.003, 0.2725, 0], ["Se", "8k", 0.25, 0.25, 0.1805], ["Se", "8l", 0.2209, 0.9293, 0]], "relaxed_in": "r²SCAN+rVV10", "before_relaxation": {"source": "a calculated one from the Alexandria database", "space_group": "Cccm", "cell": {"a": 6.845, "b": 11.088, "c": 11.22}, "sites": [["Sr", "4a", 0, 0, 0.25], ["In", "8l", 0.003, 0.2731, 0], ["Se", "8k", 0.25, 0.25, 0.1793], ["Se", "8l", 0.2174, 0.928, 0]]}}, "values": {"formation_energy_eV_per_atom": -1.197, "energy_above_hull_meV_per_atom": 9, "cohesive_energy_eV_per_atom": 3.78, "band_gap_eV": 2.21, "gap_is_direct": false, "least_direct_gap_eV": 2.3, "density_g_per_cm3": 5.17, "volume_Å3_per_atom": 29.02, "magnetic_order": "none", "dimensions_of_bonding": 3, "is_polar": false, "nearest_neighbours_Å": {"In–Se": 2.56, "Sr–Se": 3.23}, "neighbours": {"Sr": "8 Se (4 at 3.23 and 4 at 3.30 Å)", "In": "4 Se (1 at 2.56, 2 at 2.61 and 1 at 2.67 Å) [InSe₄, with angles of 97, 99, 107 and 123°]", "Se1": "2 In at 2.61 Å (81° apart) and 2 Sr at 3.30 Å", "Se2": "2 In at 2.56 and 2.67 Å (83° apart) and 2 Sr at 3.23 Å"}, "shortest_distances_of_other_pairs_Å": {"In–In": 3.38}, "lowest_mixture_of_other_formulas": [{"formula": "In2Se3", "space_group": "I4_1/amd", "share_of_atoms": 0.714, "formation_energy_eV_per_atom": -0.674, "structure_is_by_analogy": true}, {"formula": "SrSe", "space_group": "Fm-3m", "share_of_atoms": 0.286, "formation_energy_eV_per_atom": -2.388, "structure_is_from": "the Materials Project"}], "energy_above_that_mixture_meV_per_atom": -34}, "notes_on_the_results": {"notes": ["Through its 8 Se, Sr shares edges with 2 Sr and 4 In, and corners with 4 Sr and 8 In. Through its 4 Se, In shares edges with 2 Sr and 2 In, and corners with 4 Sr.", "The crystal lies 9 meV per atom above another structure of this formula, one from the Materials Project in space group Fddd. That structure has a formation energy of −1.206 eV per atom and 29.2 Å³ per atom, and is listed with 56 atoms in its primitive cell. On its own mesh of k-points, that structure's gap is 2.1 eV in r²SCAN+rVV10. The Materials Project or the COD lists a sample in that space group.", "The relaxed crystal is itself among the listed phases, one built by analogy with a form of SrGa₂Se₄.", "No moments survive from a start with parallel spins.", "The band gap is indirect, from a point near k = (0, 0, 0.39) to Γ. At their nearest, the two edges' k-points lie 0.22 Å⁻¹ apart. The least direct gap lies at Γ. Here k is in the reciprocal axes of the conventional cell."], "on_the_method": {"known_error": "On compounds with a large volume per atom in our tests, it missed measured formation enthalpies by 0.06 eV per atom and volumes by 1.7% on average. Its competing phases and elements may have used any of our builds. Put on one zero, their energies agreed within 0.13 meV per atom in nine of ten, but about one magnetic run in fifty ended in another state."}}, "run_times": {"relaxation_and_ground_state": ["The learned potential PET-MAD, first guess at the structure, which DFT may not use (14 atoms): 12 s on 4 vCPUs (AMD EPYC).", "r²SCAN+rVV10 single point, 2 runs (14 atoms): 17 s (24 k-points, spin-polarised) and 21 s (108 k-points) on 4 vCPUs (AMD EPYC).", "r²SCAN+rVV10 relaxation (14 atoms, 24 k-points, 6 steps): 12 s on 16 vCPUs (AMD EPYC).", "r²SCAN+rVV10 single point with band energies, 2 runs (14 atoms, 24 k-points): 8 s (bands at 22 k-points) and 11 s (bands at 55 k-points) on 16 vCPUs (AMD EPYC).", "r²SCAN+rVV10 single point with band energies (14 atoms, 24 k-points, bands at 7 k-points): 16 s on 4 vCPUs (AMD EPYC).", "Together these used 13 vCPU-minutes."]}}